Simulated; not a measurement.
{"formula": "Tb2OSeF2", "space_group": "P6_3/m", "property": "effective masses", "method": {"name": "r²SCAN without spin–orbit coupling or phonons, as the bare bands' conductivity masses, averaged over each edge's carriers at 300 K", "program": "Our DFT code and BoltzTraP2 26.3.1", "known_error": "We have no test with 4f electrons in the core, and in our tests against HSE06 with spin–orbit coupling, r²SCAN's mean masses were 8% off for the electrons of 12 semiconductors and 13% off for the holes of nine, which were mostly too light."}, "notes": ["A carrier's mass is the harmonic mean over directions.", "The distance to the next band is the least at one k-point, among the states within 0.1 eV of the edge.", "Real 4f levels, which are left out, can lie within the gap, and then take the place of a band edge.", "The remaining notes are on the crystal's structure and ground state.", "Tb is calculated as trivalent, with its 4f electrons held in the core, so their moment and levels are left out. Its PAW file is pslibrary's, regenerated with an added f projector that was set by agreement with VASP.", "Tb's filled 4f level can really lie above the anions' bands, and narrow the gap greatly.", "The gap in r²SCAN is usually too narrow, unless a real 4f level lies inside it."], "values": {"electron_mass_mₑ": 2.2, "electron_masses_by_direction_mₑ": {"in the ab plane": 4.3, "along c": 1.1}, "electron_density_of_states_mass_mₑ": 2.7, "effective_density_of_conduction_states_at_300_K_per_cm3": 1.1e+20, "conduction_bottom_at": "Γ", "distance_to_the_next_conduction_band_eV": 0.02, "hole_mass_mₑ": 1.5, "hole_masses_by_direction_mₑ": {"in the ab plane": 18, "along c": 0.52}, "hole_density_of_states_mass_mₑ": 5.1, "effective_density_of_valence_states_at_300_K_per_cm3": 2.9e+20, "valence_top_at": "Γ", "distance_to_the_next_valence_band_eV": 0.0}, "structure": {"cell": {"a": 13.37, "c": 3.74}, "sites": [["Tb", "6h", 0.0553, 0.2887, 0.25], ["Tb", "6h", 0.1171, 0.603, 0.25], ["O", "6h", 0.4267, 0.0144, 0.25], ["Se", "6h", 0.487, 0.2811, 0.25], ["F", "6h", 0.0664, 0.7521, 0.25], ["F", "6h", 0.2076, 0.1062, 0.25]], "relaxed_in": "r²SCAN", "starting_structure": "a calculated one from the Materials Project"}, "ground_state": {"method": "r²SCAN", "program": "our DFT code", "energy_above_hull_meV_per_atom": 0, "magnetic_order_without_4f_moments": "none"}, "run_times": {"this_property": ["Our DFT code, r²SCAN single point with band energies, 6 runs (36 atoms, 24 k-points): from 11 s (bands at 18 k-points) to 2.2 min (bands at 320 k-points) on 16 vCPUs (AMD EPYC), summing to 6.5 min.", "Our DFT code, r²SCAN single point with band energies (36 atoms, 24 k-points, bands at 1 k-point): 22 s on 4 vCPUs (Intel Xeon).", "BoltzTraP2, band interpolation and Boltzmann transport (36 atoms, 11 bands, 490 irreducible k-points): 14 s on 4 vCPUs (AMD EPYC).", "Together these used 1.8 vCPU-hours."]}}